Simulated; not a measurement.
{"formula": "LaY2In2", "space_group": "P-1", "property": "Bader charges", "method": {"name": "r²SCAN, with Bader's analysis of the density", "program": "our DFT code", "known_error": "In our tests on over 100 crystals, our DFT code's and VASP's mean charges of an element differed by 0.01 e in the median, and by about 0.3 e at most, in perchlorates, where our DFT code's match a calculation with all the electrons."}, "notes": ["Sites are numbered by element in the order of the structure's list, and are given only where an element's atoms differ by 0.05 e or more.", "A Bader charge is not an oxidation state: in a salt it's usually smaller, and in an alloy it also counts how the atoms share the space.", "Our own script averages the atoms' charges, and gives any maximum of the density on a bond between two like atoms of a non-metal or metalloid to those atoms.", "Electrons between the atoms, as in an electride, count as an atom's unless the density has a maximum there.", "The remaining notes are on the crystal's structure and ground state.", "r²SCAN can give a metal moments that are too large, or that the real one lacks, and can choose the wrong order."], "values": {"mean_charges_e": {"La": 1.12, "Y": 1.07, "In": -1.63}, "charges_of_unlike_sites_e": {"Y1": 1.11, "Y2": 1.03, "In1": -1.68, "In2": -1.59}, "mean_basin_volumes_Å3": {"La": 27.7, "Y": 23.0, "In": 38.7}}, "structure": {"cell": {"a": 6.522, "b": 6.626, "c": 8.197, "alpha": 76.18, "beta": 72.17, "gamma": 64.55}, "sites": [["La", "2i", 0.0969, 0.3749, 0.2496], ["Y", "2i", 0.2823, 0.9799, 0.9294], ["Y", "2i", 0.471, 0.7684, 0.4769], ["In", "2i", 0.0277, 0.8563, 0.3441], ["In", "2i", 0.4075, 0.4741, 0.855]], "relaxed_in": "r²SCAN", "starting_structure": "a calculated one from the Alexandria database"}, "ground_state": {"method": "r²SCAN", "program": "our DFT code", "energy_above_hull_meV_per_atom": 112, "magnetic_order": "antiferromagnetic"}, "run_times": {"this_property": ["Our DFT code, r²SCAN single point with Bader charges, 2 runs (20 atoms, 160 k-points, spin-polarised): 9.6 to 13 min each on 16 vCPUs (Intel Xeon)."]}}